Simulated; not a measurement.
{"formula": "Ba3(BO3)(PO4)", "space_group": "P6_3mc", "property": "a calculation that gave no result", "of": {"calculation": "a switching path"}, "method": {"name": "a switching path, for the crystal as relaxed in r²SCAN", "program": "The DFT code for the ground state"}, "notes": ["The remaining notes are on the crystal's structure and ground state.", "The gap in r²SCAN is typically 20 to 30% too narrow, by our tests."], "structure": {"cell": {"a": 5.521, "c": 14.723}, "sites": [["Ba", "2a", 0, 0, 0], ["Ba", "2b", "1/3", "2/3", 0.1213], ["Ba", "2b", "1/3", "2/3", 0.8374], ["B", "2b", "1/3", "2/3", 0.4787], ["P", "2a", 0, 0, 0.2231], ["O", "2a", 0, 0, 0.3276], ["O", "6c", 0.1511, 0.8489, 0.6866], ["O", "6c", 0.4786, 0.5214, 0.478]], "relaxed_in": "r²SCAN", "starting_structure": "a calculated one from the Materials Project"}, "ground_state": {"method": "r²SCAN", "program": "dft", "energy_above_hull_meV_per_atom": 29, "magnetic_order": "none"}, "notes_on_the_results": {"notes": ["The polarisation would be the change from a reference, a non-polar structure halfway to the reversed crystal, and each one that DFT was given couldn't be relaxed, or changed too far as it relaxed. The search found only far references, which take a large shear, or a shift of over 1.2 Å for some atom or 0.56 Å as a root mean square. A real crystal may well not switch by so long a route."]}, "run_times": {"this_calculation": ["r²SCAN relaxation, 2 runs (24 atoms, 24 k-points): 6 s (2 steps) and 22 s (16 steps) on 16 vCPUs (AMD EPYC).", "r²SCAN single point (24 atoms, 96 k-points): 9 s on 16 vCPUs (AMD EPYC).", "Together these used 9.9 vCPU-minutes."]}}